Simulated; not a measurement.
{"material": "amorphous Be₀.₈Si₀.₂O₁.₂ on Si", "family": "amorphous insulators on silicon, germanium and other cubic channels", "design": {"channel": "Si", "host": "Be", "guest": "Si", "share": 0.2, "nitrogen": 0}, "what": "one cell of amorphous Be₀.₈Si₀.₂O₁.₂", "formula": "Be52O78Si13", "method": "Quenched from the melt with the learned potential PET-MAD, which also gave the vibrations, and relaxed with its cell in r²SCAN (our DFT code). The gap with vibrations is from one snapshot, so its difference from the gap at rest is noisy. A gap is at Γ. It passes over one filled level for every 20 anions, and up to as many empty ones that are spread over fewer than ten atoms. The optical permittivity is from r²SCAN in VASP.", "check_against_measurements": {"summary": "This method failed its check, against internal photoemission from one group on 12 channels and photoemission from seven groups on silicon. Between channels, a change in the insulator's conduction edge over the channel's valence edge was 0.68 eV off (root mean square), where 0.5 was allowed and predicting no change gives 0.70. A change of insulator was 0.69 eV off for electrons, against 0.64, and 0.87 for holes, against 0.92. Without silica, both were about twice as far off as predicting no change. Against internal photoemission, the conduction edges of insulators other than silica lay 0.5 eV too low on silicon, on average, and 0.5 eV too high on germanium. Barriers for holes were 0.7 eV too high on average, and Al₂O₃'s and HfO₂'s on silicon 0.9 to 2.3 eV too high. Nine of the alloy channels weren't compared, SiGe among them. The channel's gap, which the barrier for electrons subtracts, is unchecked, as are the density, the permittivity and the bonds.", "properties": {}}, "caveats": ["By our own rule, a cell is partly crystallised if its cations' strongest Bragg peak is over half a perfect crystal's. Glassy ones have 0.15 to 0.4 of it, and some lie between.", "The hybrid's gaps of these glasses can miss those of real films by about 2 eV either way. Silica's is 9.9 eV against a measured 8.9 (Afanas'ev and Stesmans, 2000)."], "quench_ps": 15.0, "partly_crystallised": false, "density_g_cm3": 2.36, "optical_permittivity_zz": 2.47, "gap_ev": {"r2scan": 5.482, "hse06": 6.632, "dielectric_dependent_pbe0": 8.942, "dielectric_dependent_pbe0_with_vibrations": 8.637}, "cations": {"Be": {"anions_around": 3.558, "median_bond_angstrom": 1.595}, "Si": {"anions_around": 4.077, "median_bond_angstrom": 1.641}}, "largest_force_left_ev_angstrom": 0.054, "structure_from_learned_potential": {"lattice_angstrom": [[11.383, 0.0, 0.0], [0.0, 11.383, 0.0], [0.0, 0.0, 11.383]], "sites_fractional": [["Si", 0.0116, 0.0394, 0.7123], ["Si", 0.9959, 0.8263, 0.478], ["Be", 0.9787, 0.3218, 0.202], ["Be", 0.3358, 0.3337, 0.7375], ["O", 0.9715, 0.5499, 0.5862], ["Be", 0.184, 0.4239, 0.1671], ["Be", 0.8379, 0.4875, 0.5823], ["O", 0.8874, 0.6937, 0.7735], ["O", 0.776, 0.4071, 0.4869], ["Be", 0.8525, 0.3138, 0.0343], ["O", 0.5962, 0.0251, 0.7445], ["Be", 0.3594, 0.8172, 0.0609], ["Be", 0.7763, 0.6523, 0.2339], ["O", 0.3492, 0.7962, 0.53], ["O", 0.5004, 0.3218, 0.1126], ["Be", 0.7901, 0.4095, 0.1961], ["Be", 0.9701, 0.464, 0.6948], ["O", 0.1069, 0.5395, 0.1495], ["O", 0.4076, 0.4751, 0.9872], ["Be", 0.6164, 0.501, 0.2913], ["O", 0.2574, 0.7083, 0.3137], ["O", 0.2237, 0.2895, 0.4505], ["Si", 0.4352, 0.4493, 0.1341], ["O", 0.469, 0.3754, 0.776], ["Be", 0.5748, 0.8828, 0.4014], ["O", 0.2188, 0.3461, 0.0541], ["O", 0.7963, 0.7271, 0.3605], ["Be", 0.556, 0.6815, 0.1423], ["Be", 0.6974, 0.8574, 0.1869], ["O", 0.9736, 0.5702, 0.953], ["O", 0.9387, 0.2248, 0.1119], ["O", 0.4797, 0.8049, 0.345], ["Si", 0.3145, 0.2016, 0.5161], ["Be", 0.2596, 0.6534, 0.8986], ["O", 0.76, 0.6039, 0.5729], ["O", 0.2579, 0.7385, 0.0068], ["O", 0.474, 0.9606, 0.9302], ["O", 0.6189, 0.5801, 0.4112], ["O", 0.2619, 0.3229, 0.8563], ["Be", 0.6672, 0.4971, 0.5223], ["O", 0.8616, 0.3058, 0.2932], ["O", 0.5206, 0.5541, 0.1791], ["O", 0.3788, 0.973, 0.6952], ["Be", 0.8034, 0.1627, 0.6465], ["O", 0.8456, 0.1862, 0.5], ["O", 0.3139, 0.6701, 0.7767], ["Be", 0.4513, 0.4482, 0.6602], ["Be", 0.9307, 0.7835, 0.1202], ["O", 0.6578, 0.8094, 0.9152], ["O", 0.1297, 0.8717, 0.52], ["Be", 0.8456, 0.9934, 0.1282], ["Be", 0.1406, 0.0069, 0.5528], ["O", 0.153, 0.0405, 0.7163], ["Si", 0.5732, 0.8774, 0.0015], ["Be", 0.921, 0.6909, 0.9005], ["Be", 0.596, 0.2931, 0.0027], ["O", 0.3153, 0.4655, 0.2171], ["O", 0.2556, 0.0707, 0.5191], ["O", 0.068, 0.4326, 0.7754], ["Be", 0.2634, 0.5824, 0.6761], ["Be", 0.0079, 0.1186, 0.0662], ["Be", 0.8748, 0.8248, 0.7236], ["O", 0.9134, 0.9253, 0.4107], ["Be", 0.6379, 0.7872, 0.7878], ["Be", 0.2733, 0.4308, 0.9515], ["Be", 0.6235, 0.1523, 0.8019], ["O", 0.3148, 0.1236, 0.962], ["Be", 0.6696, 0.0547, 0.2618], ["O", 0.57, 0.3711, 0.3187], ["O", 0.6373, 0.9507, 0.1024], ["O", 0.5293, 0.5944, 0.8223], ["Be", 0.226, 0.0242, 0.0271], ["O", 0.6298, 0.4067, 0.9331], ["O", 0.6735, 0.7259, 0.1719], ["Be", 0.815, 0.8613, 0.3307], ["O", 0.317, 0.2166, 0.6615], ["O", 0.1984, 0.5384, 0.9192], ["Be", 0.5019, 0.5383, 0.4632], ["Be", 0.949, 0.2227, 0.854], ["O", 0.9282, 0.021, 0.0223], ["Be", 0.8822, 0.0414, 0.4991], ["O", 0.1611, 0.5087, 0.407], ["Be", 0.7311, 0.6551, 0.4469], ["O", 0.4841, 0.7754, 0.0642], ["O", 0.1021, 0.342, 0.2579], ["O", 0.9449, 0.7947, 0.9817], ["O", 0.3159, 0.4584, 0.6598], ["Be", 0.1336, 0.3258, 0.8121], ["O", 0.0414, 0.7116, 0.4013], ["O", 0.9532, 0.9312, 0.7869], ["O", 0.1253, 0.928, 0.9652], ["O", 0.0829, 0.2268, 0.8907], ["Be", 0.7814, 0.3342, 0.7888], ["Si", 0.5163, 0.4657, 0.8773], ["Be", 0.4376, 0.8767, 0.6129], ["O", 0.5057, 0.8071, 0.7394], ["O", 0.389, 0.5911, 0.4183], ["O", 0.5604, 0.1796, 0.9247], ["O", 0.7747, 0.029, 0.5962], ["Be", 0.1223, 0.7282, 0.2884], ["Be", 0.2162, 0.7748, 0.5647], ["O", 0.2805, 0.9189, 0.1093], ["O", 0.9309, 0.1559, 0.7383], ["Be", 0.5979, 0.2834, 0.2101], ["Be", 0.0858, 0.5972, 0.5029], ["Be", 0.2849, 0.0696, 0.6747], ["Si", 0.6658, 0.9521, 0.6404], ["O", 0.845, 0.4209, 0.7043], ["O", 0.1433, 0.1276, 0.0738], ["O", 0.8547, 0.3009, 0.9029], ["Be", 0.8179, 0.2072, 0.1906], ["Be", 0.4769, 0.9461, 0.7861], ["Si", 0.3727, 0.735, 0.3995], ["O", 0.9232, 0.7856, 0.5912], ["O", 0.5418, 0.4721, 0.571], ["O", 0.7293, 0.8384, 0.7005], ["Si", 0.2061, 0.2232, 0.9787], ["O", 0.7263, 0.2983, 0.122], ["Si", 0.1663, 0.836, 0.0644], ["O", 0.0825, 0.7953, 0.1715], ["Si", 0.8663, 0.3099, 0.4375], ["Si", 0.1235, 0.3707, 0.3975], ["O", 0.0009, 0.3499, 0.4659], ["Be", 0.5311, 0.2475, 0.3727], ["Be", 0.8855, 0.6587, 0.6371], ["Si", 0.978, 0.5526, 0.0977], ["O", 0.003, 0.0368, 0.5686], ["O", 0.9004, 0.6534, 0.1574], ["Be", 0.4522, 0.1001, 0.9479], ["O", 0.4406, 0.2151, 0.4614], ["Be", 0.0752, 0.5178, 0.8802], ["O", 0.5904, 0.163, 0.2808], ["Be", 0.9799, 0.9208, 0.9363], ["O", 0.7415, 0.5178, 0.2441], ["Be", 0.4464, 0.6904, 0.7795], ["O", 0.6782, 0.9256, 0.3241], ["O", 0.5668, 0.9111, 0.5406], ["O", 0.8447, 0.8706, 0.1869], ["O", 0.1789, 0.6503, 0.5922], ["O", 0.9098, 0.4259, 0.1171], ["O", 0.7139, 0.2259, 0.7326], ["O", 0.7935, 0.0829, 0.2139], ["Be", 0.2793, 0.5544, 0.3344]]}, "structure_after_r2scan": {"lattice_angstrom": [[11.389, 0.031, 0.118], [0.031, 11.446, -0.202], [0.118, -0.202, 11.241]], "sites_fractional": [["Si", 0.014, 0.0387, 0.7104], ["Si", 0.9972, 0.8161, 0.4697], ["Be", 0.9804, 0.3243, 0.2027], ["Be", 0.3338, 0.3326, 0.735], ["O", 0.9712, 0.5462, 0.5903], ["Be", 0.1829, 0.4296, 0.1731], ["Be", 0.8349, 0.4878, 0.5896], ["O", 0.8892, 0.6964, 0.775], ["O", 0.7757, 0.4056, 0.4917], ["Be", 0.85, 0.3151, 0.0378], ["O", 0.5963, 0.0238, 0.7428], ["Be", 0.3583, 0.821, 0.0656], ["Be", 0.7722, 0.657, 0.234], ["O", 0.3483, 0.7955, 0.5285], ["O", 0.5019, 0.327, 0.1088], ["Be", 0.7948, 0.4121, 0.205], ["Be", 0.9685, 0.4589, 0.6965], ["O", 0.1047, 0.5563, 0.1692], ["O", 0.4063, 0.4758, 0.9874], ["Be", 0.6154, 0.5054, 0.2908], ["O", 0.2583, 0.6961, 0.3117], ["O", 0.2219, 0.2778, 0.4464], ["Si", 0.4357, 0.4539, 0.1343], ["O", 0.4656, 0.3775, 0.7728], ["Be", 0.5746, 0.8776, 0.3973], ["O", 0.2109, 0.3532, 0.0542], ["O", 0.7905, 0.7318, 0.3639], ["Be", 0.5523, 0.6888, 0.1479], ["Be", 0.6976, 0.86, 0.188], ["O", 0.9779, 0.5709, 0.9568], ["O", 0.9378, 0.2276, 0.1107], ["O", 0.4796, 0.7984, 0.3384], ["Si", 0.3147, 0.1953, 0.5125], ["Be", 0.2624, 0.6526, 0.898], ["O", 0.7607, 0.6049, 0.576], ["O", 0.2607, 0.741, 0.0072], ["O", 0.4733, 0.9635, 0.934], ["O", 0.6192, 0.5834, 0.4152], ["O", 0.2599, 0.3216, 0.8558], ["Be", 0.6679, 0.4987, 0.5228], ["O", 0.8649, 0.3092, 0.2975], ["O", 0.5187, 0.5599, 0.1806], ["O", 0.3802, 0.9722, 0.6965], ["Be", 0.8033, 0.1602, 0.6452], ["O", 0.8464, 0.1834, 0.4999], ["O", 0.3181, 0.6675, 0.7747], ["Be", 0.4476, 0.4453, 0.6562], ["Be", 0.9334, 0.7866, 0.1207], ["O", 0.6607, 0.8178, 0.9181], ["O", 0.1297, 0.8652, 0.5115], ["Be", 0.8503, 0.9955, 0.1308], ["Be", 0.1431, 0.0005, 0.5422], ["O", 0.1545, 0.039, 0.7171], ["Si", 0.5708, 0.8833, 0.0062], ["Be", 0.9251, 0.6908, 0.9014], ["Be", 0.5822, 0.2958, 0.9908], ["O", 0.3149, 0.4651, 0.2192], ["O", 0.26, 0.0632, 0.5139], ["O", 0.0672, 0.4261, 0.7745], ["Be", 0.2645, 0.5817, 0.6724], ["Be", 0.0074, 0.1208, 0.0656], ["Be", 0.8778, 0.8255, 0.7233], ["O", 0.9177, 0.919, 0.4079], ["Be", 0.6411, 0.7914, 0.7893], ["Be", 0.2714, 0.4316, 0.9512], ["Be", 0.6215, 0.1516, 0.7969], ["O", 0.3125, 0.1262, 0.9621], ["Be", 0.6623, 0.0542, 0.247], ["O", 0.5675, 0.3765, 0.3178], ["O", 0.6315, 0.9568, 0.112], ["O", 0.5316, 0.5966, 0.826], ["Be", 0.2247, 0.0275, 0.0294], ["O", 0.6283, 0.4049, 0.9258], ["O", 0.6726, 0.7293, 0.1704], ["Be", 0.8124, 0.8636, 0.3322], ["O", 0.3137, 0.2137, 0.6596], ["O", 0.1997, 0.5393, 0.918], ["Be", 0.503, 0.538, 0.4653], ["Be", 0.9472, 0.224, 0.8547], ["O", 0.9305, 0.0214, 0.0226], ["Be", 0.8872, 0.0365, 0.4967], ["O", 0.1656, 0.5006, 0.4155], ["Be", 0.731, 0.6578, 0.452], ["O", 0.4837, 0.7816, 0.0678], ["O", 0.1023, 0.3451, 0.2587], ["O", 0.9511, 0.7961, 0.9813], ["O", 0.3128, 0.4548, 0.6559], ["Be", 0.1334, 0.3198, 0.8081], ["O", 0.0404, 0.6964, 0.3954], ["O", 0.9564, 0.9312, 0.7847], ["O", 0.1284, 0.9297, 0.9661], ["O", 0.0812, 0.226, 0.8906], ["Be", 0.7758, 0.3361, 0.7938], ["Si", 0.5161, 0.4685, 0.8742], ["Be", 0.4374, 0.8753, 0.61], ["O", 0.5085, 0.806, 0.7424], ["O", 0.3906, 0.5892, 0.422], ["O", 0.5534, 0.1809, 0.9191], ["O", 0.7767, 0.0254, 0.5924], ["Be", 0.1198, 0.6952, 0.2701], ["Be", 0.2148, 0.7731, 0.563], ["O", 0.2779, 0.924, 0.1135], ["O", 0.9302, 0.1537, 0.7387], ["Be", 0.6011, 0.2881, 0.2048], ["Be", 0.0857, 0.593, 0.5055], ["Be", 0.2847, 0.0657, 0.6736], ["Si", 0.6682, 0.949, 0.6369], ["O", 0.8414, 0.4228, 0.7104], ["O", 0.1415, 0.1327, 0.0765], ["O", 0.8521, 0.3032, 0.905], ["Be", 0.8182, 0.2102, 0.1934], ["Be", 0.4773, 0.9446, 0.7868], ["Si", 0.3723, 0.7305, 0.3954], ["O", 0.9262, 0.7815, 0.5881], ["O", 0.5425, 0.4735, 0.5722], ["O", 0.7319, 0.8393, 0.6989], ["Si", 0.2026, 0.2258, 0.9794], ["O", 0.7316, 0.3043, 0.1289], ["Si", 0.1661, 0.8391, 0.0655], ["O", 0.0823, 0.7936, 0.1714], ["Si", 0.868, 0.3071, 0.4432], ["Si", 0.1252, 0.3649, 0.4016], ["O", 0.0029, 0.3438, 0.4732], ["Be", 0.5285, 0.251, 0.3664], ["Be", 0.8884, 0.6583, 0.6378], ["Si", 0.9787, 0.5573, 0.1032], ["O", 0.0082, 0.0373, 0.5646], ["O", 0.8972, 0.6594, 0.1582], ["Be", 0.448, 0.1014, 0.9473], ["O", 0.4418, 0.2155, 0.4597], ["Be", 0.0778, 0.5149, 0.8794], ["O", 0.5867, 0.1676, 0.2694], ["Be", 0.9843, 0.9205, 0.9348], ["O", 0.7407, 0.523, 0.2429], ["Be", 0.45, 0.6906, 0.78], ["O", 0.6764, 0.9291, 0.3241], ["O", 0.5684, 0.9038, 0.539], ["O", 0.8435, 0.8738, 0.1858], ["O", 0.178, 0.6509, 0.5941], ["O", 0.918, 0.4294, 0.1237], ["O", 0.713, 0.2258, 0.7321], ["O", 0.7928, 0.0867, 0.2143], ["Be", 0.2814, 0.5495, 0.3412]]}, "run_times": ["r²SCAN and HSE06 on the channel's crystal in our DFT code (8 atoms): 26 s on 16 vCPUs (Intel Xeon).", "melt, quench and vibrations of the glass with PET-MAD, 6 runs (143 atoms): 2,353 to 3,556 s each on 4 vCPUs (AMD EPYC).", "r²SCAN relaxation of the glass in our DFT code, 6 runs (143 atoms): 131 to 321 s each on 16 vCPUs (AMD EPYC, Intel Xeon).", "levels of the glass in our DFT code, once with HSE06 and twice with dielectric-dependent PBE0, 6 runs (143 atoms): 154 to 404 s each on 16 vCPUs (AMD EPYC, Intel Xeon).", "melt and quench of the insulator on the channel with PET-MAD, 10 runs (258 atoms): 730 to 1,785 s each on 16 vCPUs (AMD EPYC, Intel Xeon).", "r²SCAN relaxation of the stack in our DFT code, 10 runs (258 atoms): 112 to 504 s each on 16 vCPUs (AMD EPYC, Intel Xeon)."]}